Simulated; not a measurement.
{"formula": "Ba7Al13", "space_group": "P-3m1", "property": "surface energy and work function", "of": {"face": "(1 0 -1 1)", "terminations": ["Al, with Al at 0.20 Å and Ba at 0.29 Å beneath it as cut", "Al, with Ba at 0.09 Å beneath it as cut"]}, "method": {"name": "r²SCAN on a slab", "program": "dft", "known_error": "In our r²SCAN tests, work functions were 0.2 eV too low on average and up to 0.7 (37 faces of 16 crystals), and five elements' mean surface energies within 21% of measurement; compounds' are untested."}, "notes": ["The surface stress is rough: in our test on one face of a metal, it went from 0.8 to 1.9 N/m with the mesh and the thickness.", "The cut parts a slightly buckled plane of atoms, and a face that ends in the whole plane can have very different values.", "The slab's two sides differ, so its energy and stress are their means, and any pair of numbers is in the order of the terminations.", "The slab is bare and stoichiometric. A learned potential (PET-OMat) chose its cut and starting positions, from which r²SCAN relaxed it, with its middle held. A reconstruction may have been missed, and no other thickness was tried."], "caution": "Some of these results are doubtful; see the notes after them.", "values": {"mean_surface_energy_J_per_m2": 0.65, "work_function_eV": [2.23, 1.9], "mean_tensile_surface_stress_averaged_over_directions_N_per_m": 0.1, "outer_atoms_move_out_from_slab_middle_A": [{"Al": -1.15}, {"Al": -1.32}]}, "structure": {"cell": {"a": 6.039, "c": 17.274}, "sites": [["Ba", "1a", 0, 0, 0], ["Ba", "2c", 0, 0, 0.3929], ["Ba", "2d", "1/3", "2/3", 0.1084], ["Ba", "2d", "1/3", "2/3", 0.322], ["Al", "2d", "1/3", "2/3", 0.6538], ["Al", "2d", "1/3", "2/3", 0.9009], ["Al", "3f", 0.5, 0, 0.5], ["Al", "6i", 0.1616, 0.8384, 0.784]], "relaxed_in": "r²SCAN", "starting_structure": "a calculated one from the Materials Project", "slab": {"atoms": 60, "thickness_A": 15.0, "surface_cell": {"a": 6.04, "b": 18.3, "gamma": 80.5}}}, "ground_state": {"method": "r²SCAN", "program": "dft", "energy_above_hull_meV_per_atom": 30, "magnetic_order": "none"}, "notes_on_the_results": {"notes": ["Relaxing moves Al atoms by up to 1.3 Å, so the values are of a face that has rearranged, and may no longer end as it was cut.", "The cut breaks 30.3 Ba–Al (3.49 to 4.10 Å), 8.3 Ba–Ba (3.69 to 3.96 Å) and 6.4 Al–Al (2.93 to 3.18 Å) bonds per nm², for the two new faces together.", "Another cut of this face gives 0.63 J/m², as the mean of its two sides."]}, "run_times": {"this_property": ["The learned potential PET-OMat, first guess at the structure, which DFT may not use (20 atoms): 20 s on 4 vCPUs (AMD EPYC).", "The learned potential PET-OMat, screening and relaxations of candidate slabs, 3 runs (at most 112 atoms): from 46 s (1 face) to 5.5 min (13 faces) on 16 vCPUs (AMD EPYC), summing to 8.7 min.", "r²SCAN relaxation in a fixed cell, 7 runs (cell with vacuum): from 24 s (20 atoms, 36 k-points, 4 steps) to 94 s (60 atoms, 12 k-points, 7 steps) on 16 vCPUs (AMD EPYC), summing to 8.1 min.", "r²SCAN single point, 11 runs: from 14 s (20 atoms, 324 k-points) to 2.6 min (60 atoms, 27 k-points, cell with vacuum) on 16 vCPUs (AMD EPYC), summing to 12 min.", "Together these used 7.7 vCPU-hours.", "These runs were for 7 cuts of its faces together."]}}